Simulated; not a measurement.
{"formula": "Zr3Zn2Ga4", "space_group": "C2/m", "property": "relaxed structure and formation energy", "method": {"name": "r²SCAN", "program": "dft", "known_error": "On alloys and other crystals with few anions or none in our tests, it missed measured formation enthalpies by 0.05 eV per atom and volumes by 1.5% on average. Its competing phases and elements may have used any of our builds. Put on one zero, their energies agreed within 0.13 meV per atom in nine of ten, but about one magnetic run in fifty ended in another state."}, "notes": ["The hull is built from a list of measured and predicted phases of these elements, in the same method. Most of those were relaxed by a learned potential and then loosely by DFT, which in a few left the potential's cell as it was.", "In our tests the cohesive energies of 22 transition metals missed by 0.4 eV per atom on average, and a compound carries its elements' errors in proportion.", "The states at the Fermi level are averaged over about 0.1 eV.", "A label such as Zr1 counts that element's sites, in the structure's order.", "The formation energy is relative to ω-Zr (lower in r²SCAN than its usual form), hcp Zn and α-Ga.", "Our list of phases has no other structure of this formula, so none was compared."], "values": {"formation_energy_eV_per_atom": -0.57, "energy_above_hull_meV_per_atom": 23, "cohesive_energy_eV_per_atom": 4.06, "band_gap_eV": 0.0, "states_at_fermi_level_per_eV_per_atom": 0.26, "unenhanced_sommerfeld_coefficient_mJ_per_K2_per_mol_of_atoms": 0.61, "density_g_per_cm3": 7.34, "volume_Å3_per_atom": 17.17, "magnetic_order": "none", "dimensions_of_bonding": 3, "is_polar": false, "nearest_neighbours_Å": {"Zn–Ga": 2.43, "Zr–Ga": 2.9}, "neighbours": {"Zr1": "8 Ga (4 at 2.91, 2 at 2.98 and 2 at 3.01 Å), 4 Zn at 3.00 Å and 2 Zr at 3.32 Å", "Zr2": "8 Ga at 2.90 to 2.98 Å, 4 Zn (1 at 2.94 and 3 at 2.95 Å) and 2 Zr at 3.26 and 3.32 Å", "Zn": "4 Ga (1 at 2.43, 2 at 2.44 and 1 at 3.13 Å) and 6 Zr (1 at 2.94, 3 at 2.95 and 2 at 3.00 Å)", "Ga1": "3 Zn (2 at 2.44 and 1 at 3.13 Å), 1 Ga at 2.50 Å and 6 Zr (2 at 2.93, 1 at 2.96 and 3 at 2.98 Å)", "Ga2": "1 Zn at 2.43 Å, 2 Ga at 2.48 Å and 6 Zr at 2.90 to 3.01 Å"}, "shortest_distances_of_other_pairs_Å": {"Zn–Zn": 3.98}, "lowest_mixture_of_other_formulas": [{"formula": "Zr2Ga3", "space_group": "Fdd2", "share_of_atoms": 0.37, "formation_energy_eV_per_atom": -0.686, "structure_is_from": "the Materials Project"}, {"formula": "ZrZnGa", "space_group": "Pnma", "share_of_atoms": 0.333, "formation_energy_eV_per_atom": -0.561, "structure_is_by_analogy": true}, {"formula": "Zr2Zn3Ga3", "space_group": "Pmmm", "share_of_atoms": 0.296, "formation_energy_eV_per_atom": -0.514, "structure_is_from": "the Materials Project"}], "energy_above_that_mixture_meV_per_atom": 23}, "structure": {"cell": {"a": 9.889, "b": 4.244, "c": 8.051, "beta": 113.88}, "sites": [["Zr", "2a", 0, 0, 0], ["Zr", "4i", 0.3384, 0, 0.3294], ["Zn", "4i", 0.3803, 0, 0.7136], ["Ga", "4i", 0.0655, 0, 0.3956], ["Ga", "4i", 0.2851, 0, 0.9482]], "relaxed_in": "r²SCAN", "before_relaxation": {"source": "a calculated one from the Alexandria database", "space_group": "C2/m", "cell": {"a": 9.949, "b": 4.289, "c": 8.131, "beta": 114.45}, "sites": [["Zr", "2a", 0, 0, 0], ["Zr", "4i", 0.3378, 0, 0.33], ["Zn", "4i", 0.3827, 0, 0.7156], ["Ga", "4i", 0.0653, 0, 0.3955], ["Ga", "4i", 0.2845, 0, 0.9472]]}}, "notes_on_the_results": {"notes": ["DFT reaches this structure both by itself and after a learned potential has taken the relaxation's first steps. No distortion of lower symmetry was looked for, except any that an order of spins or orbitals brings, so the crystal may be unstable against one.", "No lower state came from starting with parallel spins.", "Its electrons could fill whole bands, but these overlap the next by at least 0.87 eV."]}, "run_times": {"relaxation_and_ground_state": ["The learned potential PET-MAD, first guess at the structure, which DFT may not use (9 atoms): 11 s on 4 vCPUs (AMD EPYC).", "r²SCAN single point, 3 runs (9 atoms): from 12 s (64 k-points, spin-polarised) to 13 s (72 k-points, spin-polarised) on 4 vCPUs (AMD EPYC), summing to 37 s.", "r²SCAN single point, 3 runs (9 atoms): from 6 s (240 k-points, spin-polarised, light settings) to 9 s (576 k-points) on 16 vCPUs (AMD EPYC), summing to 22 s.", "r²SCAN relaxation, 3 runs (9 atoms): from 8 s (100 k-points, 4 steps) to 19 s (576 k-points, 4 steps) on 16 vCPUs (AMD EPYC), summing to 40 s.", "r²SCAN single point with band energies, 2 runs (9 atoms, 288 k-points): 14 s (bands at 414 k-points) and 32 s (bands at 1,386 k-points) on 16 vCPUs (AMD EPYC).", "r²SCAN single point with band energies, 2 runs (9 atoms, 288 k-points, bands at 26 k-points): 10 to 14 s each on 4 vCPUs (AMD EPYC).", "Together these used 34 vCPU-minutes."]}}